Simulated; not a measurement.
{"formula": "B4CO4", "space_group": "I-4", "property": "dielectric response", "method": {"name": "r²SCAN perturbation theory, at 0 K", "program": "dft", "known_error": "In our tests against measurements, in r²SCAN, electronic permittivities of main-group and closed-shell compounds were typically 4% too high (65 crystals), and static ones under 20 were 4% off (85, mostly measured at room temperature)."}, "notes": ["The indices and the reflectance, at normal incidence, hold well below the gap and above the vibrations, and the polarisability is by Clausius and Mossotti's relation. A single permittivity is a mean over directions, and the single index and the reflectance follow from the mean electronic permittivity. The principal indices are listed lowest first, and the birefringence is their spread.", "Tensors have x along a and y in the plane of a and b, and a Born tensor is that of the atom at its site's listed position, with a row for each direction of the field.", "The listed frequencies are harmonic, at Γ and transverse, with each degenerate set given once. Stability away from Γ wasn't calculated.", "The static permittivity is for a cell that keeps its shape, so it leaves out any part from a piezoelectric strain.", "The remaining notes are on the crystal's structure and ground state.", "The gap in r²SCAN is typically 20 to 30% too narrow, by our tests."], "values": {"static_permittivity": 7.52, "electronic_permittivity": 3.63, "ionic_permittivity": 3.89, "refractive_index": 1.91, "principal_refractive_indices": [1.902, 1.902, 1.913], "birefringence": 0.011, "reflectance_below_the_gap": 0.097, "electronic_polarisability_Å3_per_formula_unit": 6.69, "static_permittivity_tensor": [[7.46, 0, 0], [0, 7.46, 0], [0, 0, 7.62]], "electronic_permittivity_tensor": [[3.62, 0, 0], [0, 3.62, 0], [0, 0, 3.66]], "born_charges_e": [{"site": "B", "mean": 2.26, "tensor": [[2.47, 0.23, -0.11], [0.22, 2.02, -0.09], [0.2, -0.12, 2.28]]}, {"site": "C", "mean": -1.64, "tensor": [[-1.61, 0.17, 0], [-0.17, -1.61, 0], [0, 0, -1.7]]}, {"site": "O", "mean": -1.85, "tensor": [[-2.04, 0.43, -0.27], [0.52, -1.64, -0.4], [-0.1, -0.42, -1.86]]}], "infrared_active_frequencies_cm-1": [496, 537, 663, 664, 758, 763, 852, 869, 965, 1019, 1173, 1174], "permittivity_that_each_adds": [0.07, 0.32, 0.39, 0.77, 0.75, 0.62, 0.01, 0.11, 0.26, 0.07, 0.16, 0.35], "other_optical_frequencies_cm-1": [487, 539, 696, 759, 814, 1083], "highest_polar_longitudinal_frequency_cm-1": 1320}, "structure": {"cell": {"a": 5.7, "c": 3.69}, "sites": [["B", "8g", 0.1027, 0.1958, 0.2498], ["C", "2a", 0, 0, 0], ["O", "8g", 0.1113, 0.7163, 0.4609]], "relaxed_in": "r²SCAN", "starting_structure": "a calculated one from the Open Quantum Materials Database"}, "ground_state": {"method": "r²SCAN", "program": "dft", "energy_above_hull_meV_per_atom": 77, "magnetic_order": "none"}, "notes_on_the_results": {"notes": ["Of the 3.89 that the ions add to the mean permittivity, 0.77 comes from the vibration at 664 cm⁻¹ (kinetic energy 49% B and 48% O), 0.75 from that at 758 cm⁻¹ (57% O and 42% B) and 0.62 from that at 763 cm⁻¹ (55% O, 34% B and 11% C). The lowest vibration that adds 0.1 or more is at 537 cm⁻¹ (78% O and 14% B), and adds 0.32. The polar vibrations' mean frequency, weighted by what each adds and taken over inverse squares, is 739 cm⁻¹.", "The lowest optical vibration's kinetic energy is 72% O and 28% B, and the highest one's 54% C and 44% B."]}, "run_times": {"this_property": ["r²SCAN DFPT Γ-point phonons, permittivity and Born charges with their ground state (9 atoms, 160 k-points, further k-points of its own for the field's response): 17 s on 16 vCPUs (Intel Xeon)."]}}